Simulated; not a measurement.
{"formula": "TlCuScCl6", "space_group": "C2", "property": "Bader charges", "method": {"name": "r²SCAN+U+rVV10 (U = 3 eV on Cu), with Bader's analysis of the density", "program": "our DFT code", "known_error": "In our tests on over 100 crystals, our DFT code's and VASP's mean charges of an element differed by 0.01 e in the median, and by about 0.3 e at most, in perchlorates, where our DFT code's match a calculation with all the electrons."}, "notes": ["Sites are numbered by element in the order of the structure's list, and are given only where an element's atoms differ by 0.05 e or more.", "A Bader charge is not an oxidation state: in a salt it's usually smaller, and in an alloy it also counts how the atoms share the space.", "Our own script averages the atoms' charges, and gives any maximum of the density on a bond between two like atoms of a non-metal or metalloid to those atoms.", "The values leave out spin–orbit coupling.", "The remaining notes are on the crystal's structure and ground state.", "In our tests on five chlorides and bromides, the gap in r²SCAN with a U was up to 1.5 eV too narrow.", "r²SCAN+U+rVV10 can choose the wrong magnetic order, or give one to a crystal that really has none.", "Where Cu is beyond divalent, the gap and the moments can be false: r²SCAN with a U gave both to LaCuO₃, whose films are paramagnetic metals (Wang et al., arXiv:2504.07369, 2025)."], "values": {"mean_charges_e": {"Tl": 0.8, "Cu": 1.03, "Sc": 2.01, "Cl": -0.64}, "charges_of_unlike_sites_e": {"Cl1": -0.61, "Cl2": -0.69, "Cl3": -0.63}, "mean_basin_volumes_Å3": {"Tl": 31.8, "Cu": 10.9, "Sc": 9.7, "Cl": 30.9}}, "structure": {"cell": {"a": 6.717, "b": 10.627, "c": 6.837, "beta": 94.98}, "sites": [["Tl", "2a", 0, 0, 0], ["Cu", "2b", 0, 0.3158, 0.5], ["Sc", "2b", 0, 0.6598, 0.5], ["Cl", "4c", 0.1178, 0.4722, 0.7104], ["Cl", "4c", 0.178, 0.7946, 0.7396], ["Cl", "4c", 0.1867, 0.1661, 0.6786]], "relaxed_in": "r²SCAN+U+rVV10 (U = 3 eV on Cu)", "starting_structure": "a calculated one from the Alexandria database"}, "ground_state": {"method": "r²SCAN+U+rVV10", "program": "our DFT code", "energy_above_hull_meV_per_atom": 38, "magnetic_order": "antiferromagnetic"}, "notes_on_the_results": {"notes": ["The basins leave out 2% of the cell, where the density is under 0.001 electrons per bohr³."]}, "run_times": {"this_property": ["Our DFT code, r²SCAN+U+rVV10 single point with Bader charges (18 atoms, 96 k-points, spin-polarised): 2.5 min on 16 vCPUs (Intel Xeon)."]}}